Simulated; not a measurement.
{"formula": "ZnCrVO4", "space_group": "Imma", "property": "effective masses", "method": {"name": "r²SCAN+U without spin–orbit coupling or phonons, as the bare bands' conductivity masses, averaged over each edge's carriers at 300 K", "program": "The DFT code and BoltzTraP2 26.3.1"}, "notes": ["A carrier's mass is the harmonic mean over directions.", "The distance to the next band is the least at one k-point, among the states within 0.1 eV of the edge.", "The masses are averaged over magnetic domains.", "A density-of-states mass is that of one band with both spins which would hold as many carriers.", "The moments are held in their order, which a real crystal may have lost at 300 K. Another order, even of nearly the same energy, can halve or double a heavy mass.", "These masses can depend strongly on the U, and with the same U two codes differed by a quarter in one of our tests. Real carriers in such a crystal may hop as small polarons, which are left out.", "Coordinates of k are in the reciprocal axes of the conventional cell.", "The remaining notes are on the crystal's structure and ground state.", "In our tests on oxides, the gap in r²SCAN with a U missed measured ones by 0.5 eV on average, and was about as often too wide as too narrow.", "r²SCAN+U can choose the wrong magnetic order, or give one to a crystal that really has none."], "caution": "Some of these results are doubtful; see the notes after them.", "values": {"electron_mass_mₑ": 4.4, "electron_masses_by_direction_mₑ": {"along a": 3.7, "along c": 4.0, "along b": 6.2}, "electron_density_of_states_mass_mₑ": 2.6, "effective_density_of_conduction_states_at_300_K_per_cm3": 1.1e+20, "conduction_bottom_at": "Γ", "distance_to_the_next_conduction_band_of_its_spin_eV": 0.24, "distance_to_the_conduction_bottom_of_the_other_spin_eV": 0.85, "hole_mass_mₑ": 2.9, "hole_masses_by_direction_mₑ": {"along c": 1.6, "along a": 4.7, "along b": 5.5}, "hole_density_of_states_mass_mₑ": 2.4, "effective_density_of_valence_states_at_300_K_per_cm3": 9.3e+19, "valence_top_at": "zone-boundary point k = (0, 0, 1)", "distance_to_the_next_valence_band_of_its_spin_eV": 0.03, "distance_to_the_valence_top_of_the_other_spin_eV": 0.75}, "structure": {"cell": {"a": 5.93, "b": 5.894, "c": 8.392}, "sites": [["Zn", "4e", 0, 0.25, 0.6239], ["Cr", "4c", 0.25, 0.25, 0.25], ["V", "4a", 0, 0, 0], ["O", "8h", 0, 0.0234, 0.2421], ["O", "8i", 0.2299, 0.25, 0.0118]], "relaxed_in": "r²SCAN+U (U = 1 eV on Cr and 1 eV on V)", "starting_structure": "a calculated one from the Alexandria database"}, "ground_state": {"method": "r²SCAN+U", "program": "dft", "energy_above_hull_meV_per_atom": 5, "magnetic_order": "ferrimagnetic"}, "notes_on_the_results": {"notes": ["The gap of these bands, 1.10 eV, is well under HSE06's, 2.56, but HSE06 can overstate the gaps of such compounds, so either may be the nearer."], "on_the_method": {"known_error": "We have no test on magnets or on bands as narrow as its electrons', whose masses depend strongly on the functional and the U, and whose real carriers often hop as small polarons."}}, "run_times": {"this_property": ["r²SCAN+U single point with band energies, 5 runs (14 atoms, 294 k-points, spin-polarised): from 18 s (bands at 100 k-points) to 39 s (bands at 299 k-points) on 16 vCPUs (AMD EPYC), summing to 2.5 min.", "BoltzTraP2, band interpolation and Boltzmann transport (14 atoms, 6 bands, 576 irreducible k-points): 11 s on 4 vCPUs (AMD EPYC).", "Together these used 41 vCPU-minutes."]}}